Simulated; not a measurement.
{"film": "amorphous In–Ga oxide (In:Ga = 1:2)", "defect": "one H in an oxygen vacancy", "method": "Plane-wave PAW DFT in VASP 6.6.1, with the potentials In_d, Ga_d_GW, Zn, O and H, at 450 eV, in a periodic amorphous cell of about 72 metal atoms, made self-consistent at the one k-point (¼, ¼, ¼). Each run begins with a rough one in PBEsol, which in a charged cell gives a BRMIX warning, as it starts from neutral atoms. Every run is a single point at a structure that r²SCAN relaxed in our DFT code, in a cell that a learned potential had quenched. A defect's structure is a minimum from a search about one site. It needn't be the lowest there, nor its charge the stable one. The cell has one defect for about 100 O, and a uniform background cancels any charge. Its O are matched to the perfect film's by the least movement, which also names any vacant site, and a distance from the defect is from the nearest of that site and its H. r²SCAN and LAK are meta-GGAs, and HSE06 is a screened hybrid. A shift is a core electron's binding energy, as XPS sees it, less its element's mean in the perfect cell. An initial-state shift has no hole, and is that of the depth of r²SCAN's 1s level, for the metals too. A shift with the hole comes from the cost in total energy of taking an electron from one atom's O 1s, In 3d, Ga 2p or Zn 2p shell and out of the cell, while the valence electrons relax, without spin, and the atoms and the other core electrons are held. That cost less the 1s level's depth is set against its mean over eight O, or two atoms of that metal, drawn at random from the perfect cell, and the difference is added to the initial-state shift. A defect's cell is aligned with the perfect one on the levels of the half of the atoms that lie furthest from the defect. The atoms described are any hydroxyl's O, the nearest metal to any H on metal and, where electrons are trapped, the nearby metal or pair of metals whose spheres gain most s electrons in r²SCAN. Beside an H, those must also match the metals that hold the electrons in our DFT code. If that leaves no O or no metal, the most changed one is added, which is that within 4 Å whose 1s level the defect moves most, up or down. In, Ga and Zn count as bonded to O within 2.65, 2.35 and 2.5 Å, and to H within 2.45, 2.2 and 2.25, and H to O within 1.3.", "film's_making": "The film is modelled by 8 cubic, periodic and stoichiometric cells of 180 atoms, with no surface and no hydrogen of their own. A learned potential cooled each from a melt, at 10 K/ps from 1,900 to 700 K, at no pressure. r²SCAN relaxed the cells to zero pressure, though a cube keeps a shear stress of about 1 GPa, and aged them: it put a vacancy (neutral, and +2) or a proton at each O, or a hydride beside each metal atom, relaxed, undid that and relaxed again, and kept any form that was over 0.04 eV lower with no O–O or metal–metal bond. A wider search can still find lower ones. A sputtered or ALD film isn't made so, and its structure may differ.", "known_errors": "An initial-state shift can have the wrong sign beside a defect: in our first 450 or so defects, r²SCAN's hole added 0.4 to 1.0 eV at a hydroxyl, and took 0.3 to 1.0 eV from a metal with trapped electrons, 0.2 ± 0.1 from a hydride's metal and 0.1 ± 0.2 from an O beside a vacancy. Beside a charged defect that was alone, with no free carriers, the shifts would be roughly 0.2 eV higher for each positive charge and lower for each negative one, which can be 100% of them, and that isn't added. The few drawn atoms leave the zero of the shifts with a hole unsure by about 0.04 eV, or 8% of a shift of 0.5 eV. In five defects' cells, a cutoff of 600 eV or four k-points moved r²SCAN's shifts by at most 0.01 eV, or 2% of their mean size. Between gases, such shifts were within about 5% of those of PySCF with all electrons, though each metal had only two or three gases. No larger cell was tried, and no second code has repeated a film.", "lab_check": "Against hydroxyls' measured O 1s shifts in eight crystalline hydroxides and oxyhydroxides, r²SCAN's were 14% (0.16 eV) off on average, mostly too small, which passes our bar of 25%. LAK's and HSE06's were 12% off. In amorphous InGaZnO₄, ZnGa₂O₄ and ZnAl₂O₄, seven separations of O 1s from a metal's line, less the same in that metal's own oxide, were 92% (0.23 eV) off in r²SCAN, which misses that bar, though the sources themselves scatter by 0.1 to 0.3 eV. The shifts of metal–metal bonds in GaSe and InSe had the right sign and were 33% too small, but are too few for a test. No shift at a vacancy or a hydride was checked.", "series": "XPS shifts: single H atoms in oxygen vacancies in amorphous In–Ga oxide (In:Ga = 1:2)", "cell": {"name": "cell 2, site 164", "atoms_with_no_defect": "In24 Ga48 O108", "side_Å": 13.1, "film's_density_g/cm³": 5.82}, "charge": "+1", "hydrogen_is": "H on metal", "metals_about_the_vacant_site_in_the_perfect_film": "In2Ga", "atoms_within_4_Å_of_the_defect_or_described_below,_by_their_numbers_in_this_cell,_xyz_in_Å": "the vacant site: -0.19 0.44 0.04; H 179: 0.00 0.00 0.00; Ga 46: 1.42 -0.21 0.82; In 1: -1.48 -1.21 -0.47; O 164: -2.45 0.90 -0.02; In 7: -1.15 2.68 0.10; O 97: 0.84 -0.12 2.55; O 163: 1.53 0.31 -2.19; O 167: 2.17 -1.69 -0.07; O 157: -0.10 -2.09 -2.04; O 102: 2.72 1.02 0.49; Ga 69: 1.70 -1.58 -1.88; Ga 35: -0.04 1.08 -2.90; O 171: -0.50 2.69 -2.05; O 144: -1.63 0.21 -2.70; O 166: -1.73 -2.30 1.30; O 84: 0.86 3.57 0.07; O 178: -1.76 2.55 2.17; O 78: -2.44 0.17 2.87; In 21: -0.72 1.12 3.59; Ga 24: -3.39 1.34 1.64; O 79: 0.33 -3.73 0.49; Ga 68: -3.53 0.56 -1.82; O 134: -3.38 -1.30 -1.22; Ga 25: 2.85 2.93 0.29", "atoms": [{"line": "O 1s of atom 157", "is": "the most changed O within 4 Å", "neighbours_(and_how_many_O_each_metal_has)": "Ga at 1.88 Å (4 O), Ga at 1.89 Å (4 O), In at 2.27 Å (5 O)", "from_the_defect_Å": 2.92, "in_the_perfect_film": "Ga at 1.83 Å (4 O), Ga at 1.84 Å (4 O), In at 2.28 Å (6 O)", "moved_from_there_Å": 0.94, "initial-state_shift_in_r²SCAN_eV": 0.58, "of_which_the_change_from_the_perfect_film_eV": 0.68, "shift_with_the_hole_eV": {"r²SCAN": 0.47, "LAK": 0.51, "HSE06": 0.49}}, {"line": "Ga 2p of atom 46", "is": "the nearest metal to an H on metal", "neighbours": "O at 1.81, 1.83 and 1.88 Å; H at 1.66 Å; nearest metal Ga at 3.04 Å", "from_the_defect_Å": 1.66, "in_the_perfect_film": "O at 1.82, 1.84, 1.85 and 1.90 Å; nearest metal Ga at 3.07 Å", "moved_from_there_Å": 0.13, "initial-state_shift_in_r²SCAN_eV": 0.58, "of_which_the_change_from_the_perfect_film_eV": 0.65, "shift_with_the_hole_eV": {"r²SCAN": 0.39, "LAK": 0.34, "HSE06": 0.43}}], "other_atoms_within_4_Å": {"columns": "the atom (and its neighbours), its distance from the defect in Å, its initial-state shift in r²SCAN, and the change in that from the perfect film, in eV", "rows": ["In 1 (5 O and 1 H, was 5 O) 1.97 0.77 0.66", "O 164 (In2Ga2) 2.30 0.23 0.36", "In 7 (5 O, was 6 O) 2.44 0.57 0.28", "O 97 (In2Ga) 2.69 0.32 0.20", "O 163 (Ga3) 2.69 0.88 0.26", "O 167 (InGa2) 2.75 0.54 0.05", "O 102 (Ga3) 2.94 0.32 0.15", "Ga 69 (4 O) 2.98 0.58 0.32", "Ga 35 (4 O) 3.01 0.32 0.18", "O 171 (In2Ga2) 3.08 0.69 0.21", "O 144 (In2Ga2, was InGa2) 3.10 0.01 0.39", "O 166 (In2Ga) 3.16 -0.11 0.07", "O 84 (In2Ga2) 3.30 0.38 0.14", "O 178 (In3Ga) 3.39 0.22 -0.08", "O 78 (In2Ga, was In3Ga) 3.63 -0.85 -0.47", "In 21 (6 O) 3.66 0.28 -0.23", "Ga 24 (5 O) 3.70 0.04 0.02", "O 79 (In2Ga) 3.78 -0.43 -0.05", "Ga 68 (6 O) 3.82 -0.06 0.35", "O 134 (In2Ga, was In2Ga2) 3.83 -0.35 0.17", "Ga 25 (5 O) 3.94 0.23 0.06"]}, "initial-state_shifts_in_r²SCAN_of_the_cell's_107_O": {"mean_change_from_the_perfect_film_of_the_14_within_4_Å_eV": 0.15, "greatest_eV": {"here": 0.88, "at_the_same_sites_in_the_perfect_film": 0.82}, "number_over_+0.8_eV": {"here": 3, "at_the_same_sites_in_the_perfect_film": 1}}, "rough_addition_to_the_shifts_beside_the_defect_if_it_were_alone,_with_no_background_or_free_carriers,_as_a_point_charge_in_the_film's_calculated_static_permittivity_eV": 0.2, "mean_seconds_for_one_hole_on_16_vCPUs,_with_the_last_two_starting_from_r²SCAN's_orbitals": {"the start in PBEsol": 349, "r²SCAN": 514, "LAK": 624, "HSE06": 3488}, "run_times": ["r²SCAN ground state, with core levels and field gradients, in VASP, 2 runs (180 atoms): 752 to 780 s each on 16 vCPUs (AMD EPYC).", "single points with a core hole in r²SCAN, then LAK, then HSE06, in VASP, 2 runs (180 atoms): 4,680 to 5,275 s each on 16 vCPUs (AMD EPYC).", "LAK ground state, with core levels and field gradients, in VASP (180 atoms): 901 s on 16 vCPUs (Intel Xeon).", "HSE06 ground state, with core levels and field gradients, in VASP (180 atoms): 3,828 s on 16 vCPUs (AMD EPYC)."]}